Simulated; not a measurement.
{"formula": "Sc2MgPt4Zn", "space_group": "R-3m", "property": "optical response and colour of a metal", "method": {"name": "r²SCAN", "program": "dft", "known_error": "In our tests on 21 metals, its reflectance near 633 nm missed the measured one by 4 percentage points in the median, but by 19 to 28 in copper, TiN and AuAl₂, and in an earlier test by 38 in VN."}, "notes": ["The spectrum is that of independent particles, without local fields or spin–orbit coupling. The free electrons' damping isn't calculated, but taken as 0.1 eV. The transitions between bands are smeared by 0.1 eV, and their lifetimes, which would smooth peaks and dips, are left out.", "A reflectance is a flat surface's at normal incidence, and the colour is that of its mirror reflection in daylight. They and ε are means over polarisations. The film is free-standing and has that mean ε, and the sunlight is AM1.5G. The sphere is far smaller than the wavelength, and a value for a range is a mean over photon energy. The dip is the lowest clear local minimum from 390 to 750 nm, and its place is only rough.", "The lowest plasmon is taken as the first energy at which ε₁ rises through zero with an ε₂ under 2, or under 5 if that zero is sharp. The strongest peak of energy loss can lie far higher. Over 8 eV ε₁ often grazes zero, so the plasmon can be many eV wide, and another zero could have counted. Its energy hasn't been tested against measurement."], "values": {"unscreened_plasma_energy_of_free_electrons_eV": 6.89, "polarisation_of_plasmon_and_onset": "none, as they are those of the mean ε", "lowest_plasmon_eV": 11.93, "interband_onset_eV": null, "reflectance_percent": {"450 nm": 33, "550 nm": 57, "633 nm": 77, "650 nm": 79}, "permittivity_at_633_nm": {"ε1": -10, "ε2": 5.2}, "dip_in_reflectance": {"wavelength_nm": 400, "reflectance_percent": 31}, "interband_ε2": {"0.5 eV": 90, "0.75 eV": 36, "1 eV": 12, "1.25 eV": 7.8, "1.5 eV": 7.5, "2 eV": 4.5, "3 eV": 6.5, "5 eV": 9.1}, "plasmonic_quality_−ε1/ε2_at_633_nm": 1.9, "colour_CIELAB": {"L*": 81, "a*": 8, "b*": 27, "C*": 28}, "sunlight_absorbed_by_an_opaque_piece_percent": 27, "daylight_through_a_10_nm_film_percent": 54, "width_of_hyperbolic_range_eV": 0.0, "absorption_of_a_small_sphere_in_water_um2_per_um3": {"400 to 700 nm": 32, "700 to 1350 nm": 2.5}, "mean_interband_ε2_from_800_to_2500_nm": 25}, "structure": {"cell": {"a": 4.513, "c": 22.107}, "sites": [["Sc", "6c", 0, 0, 0.2485], ["Mg", "3a", 0, 0, 0], ["Pt", "6c", 0, 0, 0.1251], ["Pt", "6c", 0, 0, 0.3756], ["Zn", "3b", 0, 0, 0.5]], "relaxed_in": "r²SCAN", "starting_structure": "a calculated one from the Alexandria database"}, "ground_state": {"method": "r²SCAN", "program": "dft", "energy_above_hull_meV_per_atom": 40, "magnetic_order": "none"}, "notes_on_the_results": {"notes": ["The mean ε₁ first rises through zero at 2.71 eV, but with an ε₂ of 6.0 that is too damped to count as a plasmon. The lowest zero that is sharp, or has little loss, is the plasmon at 11.93 eV.", "Up to 8 eV, the mean ε₂ of the transitions between bands has a local peak of 11 at 5.3 eV. It is already over 1 at 0.3 eV, the lowest energy that is looked at, so no onset is given. A clear window, in which it stays under 1 just above the plasmon, is looked for only where the plasmon lies under 5 eV.", "Between 0.5 and 5 eV, a small sphere of it in water absorbs with its most prominent peak at 2.36 eV, where its cross-section for each volume is 47 μm² per μm³ and ε is −3.3 + 5.4i. The sphere's plasmon needs ε₁ near −3.5 and a small ε₂."]}, "run_times": {"this_property": ["r²SCAN single point with independent-particle optics (8 atoms, 500 k-points, 130 bands, k·p interpolation between the k-points): 71 s on 4 vCPUs (AMD EPYC)."]}}